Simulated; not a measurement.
{"formula": "BiB3O6", "space_group": "P2_1/c", "property": "point defect", "of": {"defect": "interstitial O"}, "method": {"name": "HSE06 supercell at one k-point, with the atoms held where r²SCAN left them after a search in PBEsol, and corrected for its size", "program": "VASP 6.6.1, with our DFT code for the band gap and the permittivities, and pydefect 0.10.1 for the correction"}, "notes": ["Charges from +2 to −2 were calculated, in a supercell of 120 atoms whose images lie 8.5 Å apart. There, at one mean-value k-point, away from Γ, VASP relaxed 17 defect structures with PBEsol, and then, with r²SCAN, the best at each charge that the defect held. A relaxation stops, often at its first step in the second functional, once it is predicted to gain under 4 meV more in the first or 8 meV in the second, and that gain is counted. One that runs out of steps may have up to 50 meV left. The size correction (after Kumagai and Oba) uses a static permittivity of 11 to 26 by axis.", "Each charge's spin was chosen at a k-point that splits degenerate levels, and in PBEsol unless another came close there, so a higher one may be the true one. Only its likeliest places were calculated, so a lower one may have been missed. Only the nearest neighbours are listed, so longer bonds may be left out.", "In such a compound of Bi, HSE06's gap may be too wide as well as too narrow, and the levels' depths err with it.", "The remaining notes are on the crystal's structure and ground state.", "With spin–orbit coupling a gap in r²SCAN is usually too narrow, so it needn't be nearer the real one than the gap without."], "caution": "Some of these results are doubtful; see the notes after them.", "values": {"host_band_gap_eV": 4.93, "stable_charges": [1, 0, -2], "further_charges_may_be_stable": true, "transition_levels": [{"charges": "+1/0", "above_valence_band_eV": 0.8, "below_conduction_band_eV": 4.13}, {"charges": "0/-2", "above_valence_band_eV": 3.0, "below_conduction_band_eV": 1.94}]}, "structure": {"cell": {"a": 4.263, "b": 11.713, "c": 7.278, "beta": 91.02}, "sites": [["Bi", "4e", 0.1609, 0.1149, 0.3695], ["B", "4e", 0.2, 0.0926, 0.8687], ["B", "4e", 0.3105, 0.6253, 0.4348], ["B", "4e", 0.319, 0.6614, 0.7941], ["O", "4e", 0.1481, 0.6266, 0.6173], ["O", "4e", 0.1929, 0.5296, 0.3215], ["O", "4e", 0.2117, 0.7223, 0.3246], ["O", "4e", 0.2288, 0.5795, 0.9389], ["O", "4e", 0.3441, 0.1581, 0.7258], ["O", "4e", 0.3559, 0.1162, 0.0411]], "relaxed_in": "r²SCAN", "starting_structure": "a calculated one from the Materials Project"}, "ground_state": {"method": "r²SCAN", "program": "our DFT code", "energy_above_hull_meV_per_atom": 0, "magnetic_order": "none"}, "notes_on_the_results": {"notes": ["VASP then ran HSE06 on five of the defect's structures and on the perfect cell, with the atoms held. Those are the states that were stable in r²SCAN or might become so, and the hybrid hasn't tested any other charge. The valence-band top is the perfect cell's highest level, moved by r²SCAN's step from its k-point to the true top, and the gap of 4.9 eV is HSE06's by our DFT code. These values leave out spin–orbit coupling, which narrows the ground state's gap by 0.54 eV.", "The study in r²SCAN has these doubts. At a charge of +2, but for the move of the valence-band top to HSE06's, holes are bound hardly more deeply than in the perfect crystal, if at all, and may lie on the host. So that charge isn't counted. Whether a charge more positive than +1 is stable isn't known, since that turns on an energy that this method can't give. The hybrid ran only on its structures, so a level beside a charge of +2 isn't settled here either.", "As the Fermi level rises through the gap, the defect's charge goes from +1 to 0, then −2. (+1/0) lies 0.80 eV above the valence-band top and 4.13 eV below the conduction-band bottom. (0/−2) lies 3.00 eV above the valence-band top and 1.94 eV below the conduction-band bottom. It takes more than one electron at once (negative U), and there the charge −1 lies 0.44 eV higher.", "Counting from the valence-band top, the study from r²SCAN's energies, in the same gap, has (+2/+1) at 0.43 eV; (+1/0) at 0.98 eV; (0/−2) at 2.92 eV. Not all of that study's levels are settled.", "At a charge of −2, it has 2 Bi at 2.05 to 2.10 Å, 3 B at 2.34 to 2.50 Å and 5 O at 2.35 to 2.49 Å, and one O atom has moved 0.8 Å away from it. At a charge of 0, it has 1 O at 1.44 Å. At a charge of +1, with one unpaired electron and 69% of the atoms' spin on two O, it has 1 O at 1.36 Å.", "At a charge of +1, HSE06 leaves a force of 1.6 eV/Å, net of any in the perfect cell, on an atom, so that state might gain up to some tenths of an eV by relaxing.", "Another form of this crystal is 4 meV per atom lower, so this one may be unstable to a distortion that this supercell can't hold.", "The remaining notes are on the crystal's structure and ground state.", "Without spin–orbit coupling, a wide gap in r²SCAN of an oxide of Bi is typically within about 10% of the measured edge of absorption."], "on_the_method": {"known_error": "This sort of defect wasn't checked systematically, but donors' levels deeper than 0.1 eV were 0.3 eV from measured ones on average, and anion vacancies' 0.5 eV."}}, "run_times": {"this_property": ["Our DFT code, r²SCAN single point (40 atoms, 24 k-points): 19 s on 4 vCPUs (AMD EPYC).", "Our DFT code, HSE06 single point with band energies (40 atoms, 20 k-points, bands at 4 k-points): 2.9 min on 16 vCPUs (AMD EPYC).", "Our DFT code, r²SCAN single point with band energies (40 atoms, 56 k-points, bands at 4 k-points): 15 s on 16 vCPUs (AMD EPYC).", "Our DFT code, r²SCAN DFPT Γ-point phonons, permittivity and Born charges with their ground state (40 atoms, 24 k-points, further k-points of its own for the field's response): 87 s on 16 vCPUs (AMD EPYC).", "pydefect, finite-size charge corrections, 21 runs: 2 to 3 s each on 4 vCPUs, summing to 51 s.", "Its runs, timed or not, include those on the perfect crystal, and the semilocal search for the defect's structures."]}}